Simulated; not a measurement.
{"formula": "LiF", "space_group": "Fm-3m", "property": "the electronic and static permittivities, Born charges and optical vibrations at Γ", "method": {"name": "the dielectric response, starting from the crystal as relaxed in RPBE", "program": "our DFT code", "run_in": "RPBE", "as_run": ["Our DFT code calculated the response to a field and the vibrations at Γ by perturbation theory in RPBE, for the relaxed crystal."], "by_quantity": ["birefringence: RPBE, of the electrons alone, at long wavelengths; in size", "refractive index: RPBE, of the electrons alone, at long wavelengths"], "in_general": "Perturbation theory gives the electronic permittivity and, except in most magnets, the Born charges. Where it can't take the ground state's functional, another stands in. Harmonic vibrations give the ions' part. Against measurements, r²SCAN's electronic permittivity was typically 5% off (HSE06's 2%), at worst 31% high or 66% low, and the top frequency 3%. Across 120 crystals, r²SCAN's static permittivity was typically 4% off below 20, and 21% above. Our DFT code gives the electrons' response and force constants. A repeat uses VASP. Our own scripts take slopes where runs give only forces or Berry phases, impose symmetry and sum rules, find the modes, and apply Gonze and Lee's formulas."}, "notes": ["Our DFT code calculated the response to a field and the vibrations at Γ by perturbation theory in RPBE, for the relaxed crystal."], "values": {"electronic_permittivity": 2.01, "static_permittivity": 13.7, "refractive_index": 1.416, "birefringence": 0, "lowest_optical_vibration_at_Γ_in_cm⁻¹": 228, "highest_vibration_at_Γ_without_the_longitudinal_shift_in_cm⁻¹": 228, "highest_vibration_at_Γ_with_the_longitudinal_shift_in_cm⁻¹": 596}, "structure": {"cell": {"a": 4.158}, "sites": [["Li", "4a", 0, 0, 0], ["F", "4b", 0.5, 0.5, 0.5]], "relaxed_in": "RPBE", "starting_structure": "a measured one from the Crystallography Open Database"}, "notes_on_the_results": {"notes": ["Electronic permittivity ε∞, with the ions held: 2.01. Well below the gap and above the vibrations, the mean gives a refractive index of 1.416.", "Born charges in e, as means over directions: Li +1.06, F −1.06.", "Static permittivity, with the ions free and the cell held: 13.7. The ions' part comes from the vibration at 228 cm⁻¹, whose kinetic energy is 73% Li and 27% F.", "Optical vibrations at Γ, without the longitudinal shift, in cm⁻¹: 228* (×3). Those marked * are infrared-active. With the field that a long polar wave brings, the highest frequency in any direction is 596 cm⁻¹."]}, "run_times": {"this_calculation": ["Our DFT code, RPBE DFPT Γ-point phonons, permittivity and Born charges with their ground state (2 atoms, 8×8×8 k-mesh): 4 s on 4 vCPUs (Intel Xeon)."]}}